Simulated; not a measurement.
{"formula": "K3NaSi4", "space_group": "P2_1/c", "property": "band gap under pressure", "method": {"name": "r²SCAN, from cells of slightly less and more volume with the shape and atoms relaxed, at 0 K", "program": "dft", "known_error": "In our tests of r²SCAN on nine mostly stiff crystals without moments, the gap's dE/d ln V was on average 1.0 eV from the measured one and its dE/dP 7 meV per GPa, though a soft crystal's error per GPa can be many times that."}, "notes": ["The remaining notes are on the crystal's structure and ground state.", "The gap in r²SCAN is typically 20 to 30% too narrow, by our tests."], "caution": "Some of these results are doubtful; see the notes after them.", "structure": {"cell": {"a": 6.713, "b": 13.811, "c": 11.6, "beta": 114.02}, "sites": [["K", "4e", 0.1264, 0.1432, 0.0697], ["K", "4e", 0.2662, 0.5234, 0.2355], ["K", "4e", 0.2851, 0.1131, 0.4749], ["Na", "4e", 0.4327, 0.7162, 0.6284], ["Si", "4e", 0.0756, 0.1929, 0.7681], ["Si", "4e", 0.1529, 0.6289, 0.9366], ["Si", "4e", 0.2199, 0.5847, 0.7549], ["Si", "4e", 0.2895, 0.7499, 0.8384]], "relaxed_in": "r²SCAN", "starting_structure": "a calculated one from the Materials Cloud three-dimensional crystals database, as copied in the data set Massive Atomic Diversity"}, "values": {"gap_slope_with_pressure_meV_per_GPa": 50.2, "gap_slope_with_log_volume_eV": -0.92, "least_direct_gap_slope_with_log_volume_eV": -0.38, "hydrostatic_bulk_modulus_GPa": 18.4}, "ground_state": {"method": "r²SCAN", "program": "dft", "energy_above_hull_meV_per_atom": 0, "band_gap_eV": 1.5, "magnetic_order": "none"}, "notes_on_the_results": {"notes": ["With 2% less and more volume (steps of 0.02 in ln V), and the shape and atoms relaxed, the pressure changes by +0.39 and −0.35 GPa, which is a bulk modulus of 18.4 GPa. Each 1% of volume changes a by 0.35%, b by 0.32% and c by 0.33%, and the angles too.", "The r²SCAN gap changes by +18 meV when squeezed and by −19 meV when stretched, so dE/d ln V is −0.92 eV and dE/dP is 50.2 meV per GPa.", "The least direct gap changes by +6 meV when squeezed and by −9 meV when stretched, so its dE/d ln V is −0.38 eV and its dE/dP is 20.7 meV per GPa.", "A slope of under 1 eV in the volume is within the method's error, so even its sign is unsure."]}, "run_times": {"this_property": ["r²SCAN relaxation in a fixed cell, 7 runs (32 atoms, 48 k-points): from 24 s (1 step) to 1.9 min (4 steps) on 16 vCPUs (Intel Xeon), summing to 7.2 min.", "r²SCAN single point with band energies, 3 runs (32 atoms, 12 k-points, bands at 24 k-points): 17 to 37 s each on 16 vCPUs (Intel Xeon), summing to 82 s.", "Together these used 2.3 vCPU-hours."]}}